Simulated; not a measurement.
{"formula": "Ag2InAlSe4", "space_group": "I-4", "property": "point defect", "of": {"defect": "Er on Ag's site", "site": ["Ag", "2a", 0, 0, 0]}, "method": {"name": "HSE06 supercell at one k-point, with the atoms held where r²SCAN+rVV10 left them after a search in PBEsol, and corrected for its size, with the 4f electrons of Er held in the core, as many as Er³⁺ has", "program": "VASP 6.6.1, with our DFT code for the band gap and the permittivities, and pydefect 0.10.1 for the correction", "known_error": "This sort of defect wasn't checked systematically, but donors' levels deeper than 0.1 eV were 0.3 eV from measured ones on average, and anion vacancies' 0.5 eV; any level at which the 4f shell of Er gains or loses an electron is missing, and so is any charge that needs one."}, "notes": ["Only the nearest neighbours are listed, so longer bonds may be left out.", "A shallow level's depth isn't the hybrid's own, since the model takes its mass and permittivity from the study in r²SCAN.", "The remaining notes are on the crystal's structure and ground state.", "r²SCAN+rVV10 puts Cu's and Ag's filled d levels too high, so such a compound's gap is typically 0.6 to 1.1 eV too narrow, and can close."], "caution": "Some of these results are doubtful; see the notes after them.", "values": {"host_band_gap_eV": 1.61, "stable_charges": [2, 1, 0], "further_charges_may_be_stable": true, "transition_levels": [{"charges": "+2/+1", "above_valence_band_eV": 1.52, "below_conduction_band_eV": 0.08, "kind": "shallow donor"}, {"charges": "+1/0", "above_valence_band_eV": 1.54, "below_conduction_band_eV": 0.07}]}, "structure": {"cell": {"a": 6.051, "c": 11.316}, "sites": [["Ag", "2a", 0, 0, 0], ["Ag", "2c", 0, 0.5, 0.25], ["In", "2b", 0, 0, 0.5], ["Al", "2d", 0, 0.5, 0.75], ["Se", "8g", 0.2292, 0.2652, 0.632]], "relaxed_in": "r²SCAN+rVV10", "starting_structure": "a calculated one from the Materials Project"}, "ground_state": {"method": "r²SCAN+rVV10", "program": "our DFT code", "energy_above_hull_meV_per_atom": 1, "magnetic_order": "none"}, "notes_on_the_results": {"notes": ["Charges from +2 to 0 were calculated, in a supercell of 48 atoms whose images lie 11.1 Å apart. There, at one mean-value k-point, away from Γ, VASP relaxed ten defect structures with PBEsol, and then, with r²SCAN+rVV10, the best at each charge that the defect held. A relaxation stops, often at its first step in the second functional, once it is predicted to gain under 4 meV more in the first or 8 meV in the second, and that gain is counted. One that runs out of steps may have up to 50 meV left. The size correction (after Kumagai and Oba) uses a static permittivity of 9.6 to 9.7 by axis. Of two sites it is on the one that is lowest at a charge of +2, by 0.05 eV in PBEsol. Its other charges were started only there, and on another site its levels may differ.", "VASP then ran HSE06 on three of the defect's structures and on the perfect cell, with the atoms held. Those are the states that were stable in r²SCAN or might become so, and the hybrid hasn't tested any other charge. The valence-band top is the perfect cell's highest level, moved by r²SCAN's step from its k-point to the true top, and the gap of 1.6 eV is HSE06's by our DFT code.", "As the Fermi level rises through the gap, the defect's charge goes from +2 to +1, then 0. (+2/+1) is shallow: no deeper state of its electron was found, and a hydrogen-like model with a calculated band mass of 0.14 free-electron masses binds it by roughly 0.082 eV. (+1/0) lies 1.54 eV above the valence-band top and 0.07 eV below the conduction-band bottom. No negative state was found to be stable in the gap.", "Counting from the valence-band top, the study from r²SCAN+rVV10's energies, in the same gap, has (+2/0) at 1.37 eV.", "At a charge of +2, it has 4 Se at 2.71 Å, where Ag had 4 Se at 2.63 Å. At a charge of 0, it has 4 Se at 2.65 to 2.87 Å and 1 In at 3.07 Å, where Ag had 4 Se at 2.63 Å, and lies 0.6 Å off the site, and one In atom has moved 0.9 Å towards the defect's site.", "The 4f electrons of Er are held in the core, so any band edge, level or trapping that they would bring is left out. No run was made at a negative charge, since the search stops where PBEsol shows no level of the defect's own for more electrons, so such a state isn't ruled out."]}, "run_times": {"this_property": ["Our DFT code, r²SCAN single point, 2 runs (8 atoms): 12 s (200 k-points) and 14 s (4×4×4 k-mesh) on 4 vCPUs.", "Our DFT code, r²SCAN single point with band energies, 3 runs (8 atoms): from 7 s (5×5×5 k-mesh, bands at 4 k-points) to 13 s (4×4×4 k-mesh, bands at 3 k-points) on 4 vCPUs, summing to 31 s.", "Our DFT code, HSE06 single point with band energies (8 atoms, 75 k-points, bands at 2 k-points): 43 s on 16 vCPUs (AMD EPYC).", "Our DFT code, r²SCAN DFPT Γ-point phonons, permittivity and Born charges with their ground state (8 atoms, 5×5×5 k-mesh, 8×8×8 k-mesh for the density and further k-points of its own for the field's response): 3.4 min on 4 vCPUs (AMD EPYC).", "pydefect, finite-size charge corrections, 16 runs: 2 to 4 s each on 4 vCPUs, summing to 36 s.", "Its runs, timed or not, include those on the perfect crystal, and the semilocal search for the defect's structures."]}}